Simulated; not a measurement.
{"formula": "MgMn5Cl12", "space_group": "C2/m", "property": "a calculation that gave no result", "of": {"calculation": "magnetocrystalline anisotropy", "settings": {"functional": "r2SCAN", "self-consistent": false}}, "method": {"name": "magnetocrystalline anisotropy, for the crystal as relaxed in r²SCAN+U+rVV10 (U = 1.7 eV on Mn)", "program": "dft"}, "notes": ["The remaining notes are on the crystal's structure and ground state.", "In our tests on five chlorides and bromides, the gap in r²SCAN with a U was up to 1.5 eV too narrow.", "r²SCAN+U+rVV10 can choose the wrong magnetic order, or give one to a crystal that really has none."], "caution": "The crystal's structure or ground state is in some doubt; see the notes after the results.", "structure": {"cell": {"a": 6.374, "b": 11.039, "c": 11.821, "beta": 100.35}, "sites": [["Mg", "2a", 0, 0, 0], ["Mn", "2d", 0, 0.5, 0.5], ["Mn", "4g", 0, 0.3333, 0], ["Mn", "4h", 0, 0.1667, 0.5], ["Cl", "4i", 0.1268, 0, 0.3802], ["Cl", "4i", 0.2891, 0, 0.8814], ["Cl", "8j", 0.2038, 0.1643, 0.1186], ["Cl", "8j", 0.1266, 0.3333, 0.3798]], "relaxed_in": "r²SCAN+U+rVV10 (U = 1.7 eV on Mn)", "starting_structure": "a guess, made by putting other elements into another crystal's structure, and relaxing or resizing it with learned potentials"}, "ground_state": {"method": "r²SCAN+U+rVV10", "program": "dft", "energy_above_hull_meV_per_atom": 1, "magnetic_order": "ferrimagnetic", "kind_of_order_is_decided_in_this_method": false}, "notes_on_the_results": {"notes": ["The anisotropy is not settled, since the spins' response to spin–orbit coupling comes out unstable. An unstable response may be the method's fault, or the calculated collinear order may be no minimum.", "The remaining notes are on the crystal's structure and ground state.", "The magnetic order is undecided, since the lowest states are too close to rank with confidence."]}, "run_times": {"this_calculation": ["r²SCAN single point with force-theorem magnetic anisotropy, stopped by an error, 3 runs (18 atoms, 24 k-points, spin-polarised): 61 s to 2.2 min each on 16 vCPUs (Intel Xeon), summing to 4.4 min."]}}